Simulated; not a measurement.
{"formula": "FeC4H4O5·H2O", "space_group": "P2_12_12_1", "property": "a calculation that gave no result", "of": {"calculation": "magnetocrystalline anisotropy", "settings": {"functional": "r2SCAN", "self-consistent": false}}, "method": {"name": "magnetocrystalline anisotropy, for the crystal as relaxed in r²SCAN+U+rVV10 (U = 2.5 eV on Fe)", "program": "dft"}, "notes": ["The remaining notes are on the crystal's structure and ground state.", "In our tests on oxides, the gap in r²SCAN with a U missed measured ones by 0.5 eV on average, and was about as often too wide as too narrow.", "r²SCAN+U+rVV10 can choose the wrong magnetic order, or give one to a crystal that really has none."], "caution": "The crystal's structure or ground state is in some doubt; see the notes after the results.", "structure": {"cell": {"a": 7.857, "b": 8.96, "c": 8.769}, "sites": [["Fe", "4a", 0.0988, 0.0741, 0.3878], ["H", "4a", -0.0044, 0.3394, 0.5328], ["H", "4a", 0.0304, 0.36, 0.3578], ["H", "4a", 0.0965, 0.213, 0.769], ["H", "4a", 0.1309, 0.2425, 0.9653], ["H", "4a", 0.1486, 0.4967, 0.7351], ["H", "4a", 0.2325, 0.5855, 0.9572], ["C", "4a", 0.0895, 0.4446, 0.8351], ["C", "4a", 0.1017, 0.9446, 0.693], ["C", "4a", 0.1525, 0.7228, 0.3189], ["C", "4a", 0.1585, 0.2865, 0.8515], ["O", "4a", 0.077, 0.3147, 0.451], ["O", "4a", 0.0783, 0.8466, 0.3265], ["O", "4a", 0.0783, 0.604, 0.279], ["O", "4a", 0.1241, 0.5313, 0.9666], ["O", "4a", 0.1507, 0.885, 0.8172], ["O", "4a", 0.1996, 0.0044, 0.5988]], "relaxed_in": "r²SCAN+U+rVV10 (U = 2.5 eV on Fe)", "starting_structure": "a measured one from the Crystallography Open Database"}, "ground_state": {"method": "r²SCAN+U+rVV10", "program": "dft", "energy_above_hull_meV_per_atom": 116, "magnetic_order": "antiferromagnetic", "kind_of_order_is_decided_in_this_method": false}, "notes_on_the_results": {"notes": ["The anisotropy is not settled, since the spins' response to spin–orbit coupling comes out unstable. An unstable response may be the method's fault, or the calculated collinear order may be no minimum.", "The remaining notes are on the crystal's structure and ground state.", "The magnetic order is undecided, since the lowest states are too close to rank with confidence.", "The gap depends on the order: in r²SCAN+U+rVV10 and on the same k-points, another state, with a net moment of 4.0 μB per formula unit, has a gap that is 0.10 eV narrower."]}, "run_times": {"this_calculation": ["r²SCAN single point with force-theorem magnetic anisotropy, stopped by an error, 3 runs (68 atoms, 3×3×3 k-mesh, spin-polarised): 3.4 to 6.0 min each on 16 vCPUs (AMD EPYC), summing to 14 min."]}}